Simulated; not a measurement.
{"formula": "La3NiCu3", "space_group": "C2/m", "property": "plasma frequency and Fermi velocity", "method": {"name": "r²SCAN", "program": "The DFT code and BoltzTraP2 26.3.1", "known_error": "In our tests on 28 metals, its plasma frequencies missed the measured ones by 13% in the median and were mostly too high, most of all in the magnets Fe and FeSn, at 1.7 and 2.6 times the measured."}, "notes": ["BoltzTraP2 interpolated the bands from 3851 irreducible k-points. The sums over the Fermi surface are at 300 K, without spin–orbit coupling. The plasma frequency is Drude's, unscreened. All electrons are taken to have one mean free path λ, which isn't calculated. Correlations that make electrons heavier are left out."], "structure": {"cell": {"a": 10.739, "b": 4.011, "c": 15.708, "beta": 109.81}, "sites": [["La", "4i", 0.0848, 0, 0.404], ["La", "4i", 0.1023, 0, 0.9222], ["La", "4i", 0.2635, 0, 0.2368], ["Ni", "4i", 0.2346, 0, 0.6282], ["Cu", "4i", 0.3878, 0, 0.4429], ["Cu", "4i", 0.3985, 0, 0.9224], ["Cu", "4i", 0.4425, 0, 0.7654]], "relaxed_in": "r²SCAN", "starting_structure": "a calculated one from the Alexandria database"}, "values": {"plasma_frequency_eV": 2.33, "rms_fermi_velocity_1e5_m_per_s": 2.77, "resistivity_times_mean_free_path_1e-16_ohm_m2": 27.3, "lowest_plasma_frequency_eV": 1.86, "highest_plasma_frequency_eV": 2.92, "resistivity_times_mean_free_path_along_best_axis_1e-16_ohm_m2": 18.0, "resistivity_times_mean_free_path_along_worst_axis_1e-16_ohm_m2": 40.2}, "ground_state": {"method": "r²SCAN", "program": "dft", "energy_above_hull_meV_per_atom": 12, "magnetic_order": "none"}, "notes_on_the_results": {"notes": ["The plasma frequency is 2.92 eV along b, 2.06 at 4° from the normal to the bc plane and 1.86 at 4° from c, with a root mean square of 2.33. On their own k-mesh, these sums have 0.61 states per eV and atom at the Fermi level.", "The resistivity times λ is 18.0 × 10⁻¹⁶ Ω m² along b, 34.1 at 7° from the normal to the bc plane and 40.2 at 7° from c, with a harmonic mean of 27.3."]}, "run_times": {"this_property": ["r²SCAN single point with band energies, 16 runs (14 atoms, 144 k-points): from 18 s (bands at 64 k-points) to 94 s (bands at 507 k-points) on 16 vCPUs, summing to 15 min.", "BoltzTraP2, band interpolation and Boltzmann transport, 4 runs (14 atoms, 10 bands): from 3 s (64 irreducible k-points) to 14 s (1,573 irreducible k-points) on 4 vCPUs (AMD EPYC), summing to 25 s.", "BoltzTraP2, band interpolation and Boltzmann transport (14 atoms, 10 bands, 3,851 irreducible k-points): 34 s on 32 vCPUs (Intel Xeon).", "Together these used 4.4 vCPU-hours."]}}